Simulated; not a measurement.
{"formula": "La4Ag2Au3", "space_group": "C2/m", "property": "orbital make-up of the electronic states", "method": {"name": "r²SCAN, with Löwdin's projections of the states", "program": "our DFT code", "known_error": "In our tests on 61 crystals, our DFT code and VASP agreed within 0.05 eV on a centre and 1 point on a share nine times in ten, but another choice of orbitals often changes a share by 10 to 60% of itself, and typically moves a centre by 0.1 eV, or by 0.3 for an early metal's d and 0.7 for a metal's p."}, "notes": ["Our DFT code projects the states on free atoms' orbitals, made orthogonal by Löwdin's method, and our own script averages over energy, so counts and shares are approximate.", "A shell's centre is the mean energy of the middle 80% of its filled states, over all its element's atoms, and its marks are the means around their 10% and 90% points. Its count includes its share of the bonds, so a formally empty shell has one too.", "Energies are from the Fermi level, and states are counted down to −12 eV, or −17 for La 5d. A shell may have gaps between its marks, so its centre is a mean and needn't be a level. Weight in a distant band can pull a mark far out, and the centre too.", "Densities of states are of both spins, and are converged to about 5%, except beside narrow peaks and in dips. Those at the Fermi level are averaged over about 0.1 eV, so beside a steep edge they take in its tail.", "The rest of the states lies in shells that aren't named, such as most elements' outer s, or in no orbital, as between the atoms. Most metals' empty p shells aren't projected on, so their neighbours' counts and shares take in part of that weight.", "The d shell of La is wide enough to take in part of the neighbours' states, so its weight in the filled states and at the Fermi level can be too high.", "The f shell of La is empty in the free atom, so its count is mixed in from other states, and its weight in the filled states and at the Fermi level depends much on the projection.", "These states are calculated without spin–orbit coupling, which would split Au 5d."], "structure": {"cell": {"a": 10.715, "b": 4.933, "c": 9.051, "beta": 98.46}, "sites": [["La", "4i", 0.0822, 0, 0.3443], ["La", "4i", 0.3448, 0, 0.0785], ["Ag", "4i", 0.232, 0, 0.7066], ["Au", "2a", 0, 0, 0], ["Au", "4i", 0.3781, 0, 0.4198]], "relaxed_in": "r²SCAN", "starting_structure": "a calculated one from the Alexandria database"}, "values": {"filled_shells": {"La 5d": {"electrons_per_atom": 2.3, "centre_eV": -2.04, "lower_mark_eV": -5.4, "upper_mark_eV": -0.2}, "La 4f": {"electrons_per_atom": 0.2, "centre_eV": -1.97, "lower_mark_eV": -5.3, "upper_mark_eV": -0.1}, "Ag 4d": {"electrons_per_atom": 9.8, "centre_eV": -4.99, "lower_mark_eV": -5.7, "upper_mark_eV": -4.0}, "Au 5d": {"electrons_per_atom": 9.5, "centre_eV": -4.94, "lower_mark_eV": -5.7, "upper_mark_eV": -3.9}}, "states_at_the_fermi_level_per_eV_per_atom": 0.83, "mean_states_per_eV_per_atom_in_ranges_from_the_fermi_level": {"−1.5 to 0 eV": 0.57, "−0.3 to 0 eV": 0.89, "0 to 0.3 eV": 0.8, "0 to 1.5 eV": 1.06}, "shares_at_the_fermi_level_percent": {"La 5d": 66, "La 4f": 8, "Au 5d": 3, "Ag 4d": 1, "the rest": 23}, "states_at_the_fermi_level_per_eV_per_atom_of_its_element": {"La 5d": 1.22, "La 4f": 0.14, "Ag 4d": 0.051, "Au 5d": 0.067}}, "ground_state": {"method": "r²SCAN", "program": "our DFT code", "energy_above_hull_meV_per_atom": 98, "magnetic_order": "none"}, "notes_on_the_results": {"notes": ["Within 1.5 eV of the Fermi level the density of states, per eV and atom and averaged over about 0.1 eV, is highest (1.51) at the upper end of that range. Within 1.5 eV of the Fermi level it is lowest (0.29) at −1.40 eV."]}, "run_times": {"this_property": ["Our DFT code, r²SCAN single point with density of states (9 atoms, 256 k-points, 1,800-point k-mesh for the density of states): 32 s on 16 vCPUs (AMD EPYC)."]}}